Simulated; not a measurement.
{"material": "amorphous SiO₂/largely crystalline HfO₂ with an oxide layer of 75% Mo and 25% Pa", "family": "dipole layers between amorphous silica and largely crystalline hafnia", "design": {"dopant": "Pa", "codopant": "Mo", "share": 75}, "added_cations_1e14_per_cm2": {"Mo": 5.44, "Pa": 1.81}, "method": "Learned potentials made this structure. NEP89 quenched the two films, and PET-MAD relaxed them, and then, with every mass set to 25 u, melted the middle of the stack at 5000 K, held it at 3200 K for 4.5 ps, cooled it to 1400 K in 9 ps and then to 100 K, and relaxed it. r²SCAN at 500 eV (PAW, Γ point, dipole correction) then relaxed it for up to 12 steps, towards 0.12 eV/Å. Atoms tagged 0 stayed where the potentials put them, and those tagged 2 moved as one body. The undoped stacks' and crystalline oxides' values were calculated beforehand in the DFT code, with the same PAW files. A threshold shift is the vacuum step of a blank, which is the same stack with a layer of HfO₂, less this stack's.", "check_against_measurements": "This method missed its check: for six elements, differences between mean shifts were 0.32 V off, where 0.25 was allowed and predicting no change gives 0.44. That supports a large change's direction, and not its size. The other quantities are unchecked. No measured shift was compared for Mo. No measured shift was compared for Pa.", "limits": "There is no silicon channel, gate metal or fixed charge, and the layer was put at the interface by hand. The potentials have no explicit long-range electrostatics. PET-MAD's energies favour large dipoles more than r²SCAN's do, so it probably exaggerates differences between layers. The slab's free faces can set its gap. The melt's height is fixed by an assumed volume for each oxide, which the added thickness mostly repeats.", "note": "This is one small glass. Its step scatters from glass to glass by 0.6 to 1.2 V, depending on the layer, so only the mean of many is a prediction. A state's shares are as the DFT code divides it among the atoms, and another division would give other shares.", "zero_of_the_shifts": "The blank only adds HfO₂ to HfO₂, which should shift nothing, yet its vacuum step lies 0.26 ± 0.05 V from that of the stack with no layer, for an unknown cause. So the zero of these shifts is unsure by about that much, and those from the blank were mostly more negative than the measured ones. This layer's mean shift is negative from the blank and positive from the stack with no layer, so the calculation doesn't show which way it moves a threshold.", "threshold_shift_of_all_cells_V": {"mean": -0.238, "standard_error": 0.08, "cells": 124, "mean_from_the_stack_with_no_layer": 0.026}, "r2SCAN": {"vacuum_step_hafnia_less_silica_eV": -2.029, "slab_gap_eV": 1.925, "highest_filled_state_shares": {"Si": 0.04, "O": 0.92, "Hf": 0.0, "Pa": 0.04, "Mo": 0.0}, "lowest_empty_state_shares": {"Si": 0.02, "O": 0.38, "Hf": 0.02, "Pa": 0.0, "Mo": 0.58}, "threshold_shift_V": -0.113, "largest_force_left_eV_per_angstrom": 0.128, "dopants": {"Mo": {"effective_coordination_number": 3.91, "oxygen_bond_angstrom": 1.781, "share_of_its_oxygens_on_Si": 0.22, "share_of_its_oxygens_on_Hf": 0.35}, "Pa": {"effective_coordination_number": 5.48, "oxygen_bond_angstrom": 2.155, "share_of_its_oxygens_on_Si": 0.42, "share_of_its_oxygens_on_Hf": 0.58}}, "Si_O_Si_bridges": 43, "oxygens_on_one_Si": 11, "O_O_bonds": 0}, "structure_from_the_learned_potentials": {"cell_angstrom": [10.5, 10.5, 31.0], "elements": "Si Si O O O Si O Si Si O O Si O O Si O O O O O O Si O O Si Si Si Si O O O Si O O O O Si O Si O O O O O Si O O O Si O O Si O Si O O Si O O O Si O Si O O O O O Si O Si O Hf O Hf O O O O O O O O O Hf Hf Hf Hf O O O O O O O Hf Hf Hf O O O O O Hf Hf O O O O Hf O Hf O O O Hf O Hf Hf O Hf O O Hf O O O O Hf Hf Hf O Hf O O O O O Hf O Hf O O O O Pa O Mo O Pa O Mo O O Mo O O O O Mo O O O O O O O O O O O Mo O O Mo", "tags": "1101001110111000010010110100001001100010000000110111110001011111001110111111111111212121212221121122212222212222121221221212122121211121211112221111111111111111111111111111111", "positions_angstrom": [[7.292, 5.892, 14.022], [5.595, 7.483, 9.763], [6.332, 1.3, 5.381], [2.089, 5.596, 10.059], [5.314, 8.679, 8.588], [4.929, 1.329, 6.235], [8.448, 4.263, 17.646], [8.019, 3.989, 10.729], [8.009, 9.949, 13.32], [9.841, 3.925, 7.108], [6.448, 4.005, 11.191], [3.945, 2.146, 13.693], [9.071, 2.782, 11.135], [1.359, 10.039, 5.628], [8.41, 9.022, 7.575], [3.289, 8.158, 5.808], [5.456, 6.79, 6.604], [4.175, 8.211, 10.75], [3.045, 9.826, 7.821], [9.927, 9.384, 7.146], [4.73, 6.096, 10.145], [8.284, 3.799, 7.57], [0.612, 1.223, 11.28], [4.396, 7.902, 13.67], [10.483, 0.13, 6.273], [5.721, 8.256, 14.639], [7.74, 1.018, 6.155], [6.879, 6.454, 7.299], [4.402, 2.863, 6.315], [0.426, 1.409, 7.143], [2.506, 2.011, 12.953], [3.821, 6.833, 6.587], [3.861, 0.31, 5.544], [1.075, 3.723, 11.566], [0.82, 3.742, 15.626], [8.003, 7.577, 6.97], [0.567, 2.962, 7.534], [3.082, 6.84, 8.065], [0.163, 2.688, 10.718], [7.867, 2.301, 7.142], [8.279, 9.181, 9.167], [9.19, 0.723, 5.402], [6.716, 6.516, 8.918], [3.444, 5.372, 5.961], [4.472, 10.071, 8.594], [1.948, 3.514, 6.96], [0.606, 8.009, 20.027], [4.388, 0.191, 10.105], [2.856, 9.693, 6.19], [8.762, 6.216, 13.416], [6.022, 5.646, 13.024], [3.444, 5.777, 9.225], [7.373, 4.693, 15.097], [5.184, 4.515, 12.191], [8.104, 3.951, 9.162], [0.556, 2.949, 9.152], [3.469, 4.04, 6.91], [6.523, 9.377, 13.736], [7.447, 10.14, 6.937], [5.885, 3.644, 18.198], [1.91, 5.097, 11.58], [2.309, 9.92, 12.244], [9.631, 6.356, 12.032], [0.752, 6.118, 12.238], [3.98, 4.497, 8.415], [5.157, 0.792, 7.768], [9.344, 7.788, 11.289], [8.094, 10.017, 11.719], [1.522, 0.791, 12.536], [7.414, 4.981, 6.874], [8.143, 8.717, 10.703], [8.875, 5.301, 11.104], [7.626, 6.604, 21.491], [9.372, 0.213, 21.856], [7.679, 1.385, 21.498], [4.13, 0.072, 19.939], [0.524, 2.717, 19.921], [5.848, 8.008, 21.874], [7.623, 5.25, 19.968], [5.952, 8.077, 18.218], [4.069, 2.997, 20.1], [9.393, 2.774, 21.93], [2.375, 9.677, 25.61], [5.926, 0.264, 21.675], [2.373, 2.993, 24.085], [2.16, 3.91, 19.987], [5.872, 8.242, 24.09], [9.441, 9.289, 20.422], [4.123, 6.839, 23.604], [3.139, 7.093, 17.323], [9.374, 9.673, 25.615], [7.622, 9.361, 23.798], [2.372, 1.617, 25.557], [9.417, 7.976, 21.984], [3.653, 2.759, 15.19], [4.125, 0.328, 25.182], [2.291, 9.328, 20.246], [9.325, 4.063, 20.285], [2.373, 6.867, 25.56], [0.623, 9.36, 23.795], [0.626, 6.84, 23.604], [7.772, 8.036, 20.065], [0.623, 4.11, 23.792], [5.873, 2.994, 24.085], [7.624, 0.326, 25.183], [2.371, 4.426, 25.611], [7.622, 6.841, 23.604], [5.799, 5.466, 21.718], [4.122, 1.59, 23.601], [7.624, 5.577, 25.184], [0.626, 1.589, 23.599], [9.373, 2.993, 24.084], [9.385, 5.469, 21.757], [5.874, 4.422, 25.614], [2.375, 0.244, 21.716], [4.123, 5.577, 25.186], [7.624, 1.589, 23.6], [3.071, 7.499, 15.254], [0.624, 5.576, 25.182], [9.374, 6.864, 25.558], [0.616, 1.381, 21.479], [4.124, 4.111, 23.797], [2.401, 7.964, 21.931], [9.373, 8.243, 24.089], [2.279, 2.759, 21.874], [4.126, 9.363, 23.793], [9.373, 1.613, 25.553], [2.519, 5.454, 21.304], [2.374, 8.243, 24.088], [4.079, 1.47, 21.471], [0.624, 0.328, 25.181], [0.557, 10.489, 19.973], [4.143, 6.674, 21.471], [0.5, 5.213, 19.848], [5.873, 9.671, 25.619], [10.411, 9.527, 16.349], [9.374, 4.424, 25.612], [4.661, 5.63, 19.439], [5.956, 3.976, 20.282], [5.887, 2.732, 21.942], [0.657, 6.577, 21.42], [5.874, 1.611, 25.552], [7.624, 4.111, 23.795], [5.87, 6.862, 25.56], [9.216, 9.018, 13.928], [4.434, 9.675, 11.995], [5.008, 3.141, 13.024], [2.412, 3.844, 16.125], [1.109, 7.662, 14.587], [5.954, 9.394, 20.014], [6.874, 7.182, 14.889], [0.373, 9.296, 14.756], [3.974, 7.968, 19.867], [5.65, 5.717, 16.917], [8.005, 1.073, 15.917], [0.609, 0.429, 13.884], [7.648, 2.76, 20.043], [4.829, 8.366, 15.97], [2.437, 9.573, 15.366], [2.907, 0.177, 16.867], [9.428, 1.608, 16.638], [4.559, 0.502, 17.038], [3.495, 4.924, 12.126], [2.524, 4.157, 17.898], [6.642, 8.092, 10.929], [7.8, 0.048, 19.854], [6.744, 2.395, 16.163], [2.918, 5.439, 15.348], [2.039, 1.693, 16.903], [7.508, 10.111, 16.624], [8.178, 0.885, 14.047], [6.946, 4.117, 16.876], [4.593, 0.672, 13.593], [2.392, 9.627, 18.19], [4.749, 6.802, 18.034]]}, "structure_after_r2SCAN": {"cell_angstrom": [10.5, 10.5, 31.0], "elements": "Si Si O O O Si O Si Si O O Si O O Si O O O O O O Si O O Si Si Si Si O O O Si O O O O Si O Si O O O O O Si O O O Si O O Si O Si O O Si O O O Si O Si O O O O O Si O Si O Hf O Hf O O O O O O O O O Hf Hf Hf Hf O O O O O O O Hf Hf Hf O O O O O Hf Hf O O O O Hf O Hf O O O Hf O Hf Hf O Hf O O Hf O O O O Hf Hf Hf O Hf O O O O O Hf O Hf O O O O Pa O Mo O Pa O Mo O O Mo O O O O Mo O O O O O O O O O O O Mo O O Mo", "tags": "1101001110111000010010110100001001100010000000110111110001011111001110111111111111212121212221121122212222212222121221221212122121211121211112221111111111111111111111111111111", "positions_angstrom": [[7.392, 5.958, 14.071], [5.655, 7.518, 9.784], [6.332, 1.3, 5.381], [2.138, 5.644, 10.076], [5.314, 8.679, 8.588], [4.929, 1.329, 6.235], [8.658, 4.711, 17.972], [8.099, 4.172, 10.712], [8.078, 10.15, 13.32], [9.841, 3.925, 7.108], [6.558, 4.268, 11.26], [3.959, 2.304, 13.751], [9.129, 2.98, 11.212], [1.359, 10.039, 5.628], [8.41, 9.022, 7.575], [3.289, 8.158, 5.808], [5.456, 6.79, 6.604], [4.33, 8.303, 10.89], [3.045, 9.826, 7.821], [9.927, 9.384, 7.146], [4.726, 6.176, 10.147], [8.284, 3.799, 7.57], [0.607, 1.34, 11.383], [4.482, 8.119, 13.76], [10.483, 0.13, 6.273], [5.878, 8.421, 14.613], [7.74, 1.018, 6.155], [6.879, 6.454, 7.299], [4.402, 2.863, 6.315], [0.426, 1.409, 7.143], [2.488, 2.178, 13.075], [3.821, 6.833, 6.587], [3.861, 0.31, 5.544], [1.16, 3.806, 11.561], [0.998, 4.149, 15.688], [8.003, 7.577, 6.97], [0.567, 2.962, 7.534], [3.082, 6.84, 8.065], [0.199, 2.794, 10.741], [7.867, 2.301, 7.142], [8.279, 9.181, 9.167], [9.19, 0.723, 5.402], [6.716, 6.516, 8.918], [3.444, 5.372, 5.961], [4.472, 10.071, 8.594], [1.948, 3.514, 6.96], [0.612, 8.779, 20.296], [4.372, 0.219, 10.098], [2.856, 9.693, 6.19], [8.806, 6.136, 13.31], [6.006, 5.63, 13.267], [3.474, 5.795, 9.216], [7.598, 4.921, 15.3], [5.234, 4.614, 12.247], [8.104, 3.951, 9.162], [0.556, 2.949, 9.152], [3.469, 4.04, 6.91], [6.582, 9.612, 13.742], [7.447, 10.14, 6.937], [6.0, 4.214, 18.383], [1.979, 5.185, 11.606], [2.366, 10.099, 12.317], [9.713, 6.439, 11.978], [0.823, 6.208, 12.249], [3.98, 4.497, 8.415], [5.157, 0.792, 7.768], [9.435, 7.933, 11.368], [8.12, 10.119, 11.708], [1.539, 0.945, 12.635], [7.414, 4.981, 6.874], [8.201, 8.781, 10.726], [9.023, 5.49, 10.893], [7.655, 7.382, 21.738], [9.374, 1.001, 22.109], [7.673, 2.162, 21.766], [4.106, 0.906, 20.157], [0.543, 3.469, 20.158], [5.906, 8.812, 22.157], [7.666, 6.021, 20.201], [5.961, 8.819, 18.439], [4.111, 3.81, 20.337], [9.412, 3.564, 22.186], [2.39, 10.488, 25.872], [5.893, 1.07, 21.917], [2.387, 3.804, 24.346], [2.175, 4.658, 20.179], [5.887, 9.053, 24.352], [9.436, 10.068, 20.684], [4.138, 7.65, 23.866], [3.368, 7.58, 17.434], [9.389, 10.484, 25.877], [7.637, 10.172, 24.059], [2.387, 2.428, 25.819], [9.425, 8.767, 22.242], [3.773, 3.071, 15.188], [4.14, 1.139, 25.444], [2.316, 10.112, 20.55], [9.355, 4.837, 20.521], [2.388, 7.678, 25.822], [0.638, 10.172, 24.056], [0.641, 7.651, 23.865], [7.766, 8.803, 20.324], [0.638, 4.922, 24.054], [5.888, 3.805, 24.346], [7.639, 1.138, 25.445], [2.386, 5.237, 25.873], [7.636, 7.652, 23.866], [5.796, 6.267, 21.886], [4.137, 2.401, 23.862], [7.638, 6.388, 25.445], [0.64, 2.4, 23.861], [9.388, 3.804, 24.346], [9.416, 6.262, 21.986], [5.889, 5.233, 25.875], [2.399, 1.049, 22.0], [4.138, 6.388, 25.447], [7.639, 2.4, 23.862], [3.202, 7.756, 15.384], [0.639, 6.388, 25.444], [9.388, 7.675, 25.819], [0.625, 2.169, 21.744], [4.138, 4.922, 24.058], [2.371, 8.748, 22.217], [9.388, 9.054, 24.35], [2.292, 3.576, 22.097], [4.141, 10.174, 24.055], [9.388, 2.424, 25.815], [2.6, 6.266, 21.433], [2.389, 9.054, 24.349], [4.097, 2.278, 21.712], [0.639, 1.139, 25.442], [0.577, 11.258, 20.261], [4.163, 7.485, 21.782], [0.54, 5.972, 20.087], [5.887, 10.482, 25.88], [10.445, 9.562, 16.43], [9.389, 5.235, 25.873], [4.859, 6.402, 19.446], [5.998, 4.75, 20.48], [5.907, 3.551, 22.192], [0.692, 7.353, 21.663], [5.889, 2.422, 25.814], [7.639, 4.922, 24.056], [5.885, 7.673, 25.821], [9.26, 9.215, 13.972], [4.464, 9.837, 12.022], [5.03, 3.146, 12.89], [2.558, 4.13, 16.271], [1.271, 7.855, 14.608], [5.908, 10.14, 20.296], [7.075, 7.386, 14.735], [0.417, 9.42, 14.833], [4.053, 8.844, 20.298], [6.194, 6.282, 17.065], [8.161, 1.407, 15.875], [0.666, 0.564, 14.0], [7.672, 3.522, 20.312], [5.114, 8.506, 16.025], [2.499, 9.786, 15.599], [2.936, 0.483, 17.011], [9.71, 1.77, 16.417], [4.614, 0.66, 17.16], [3.554, 5.051, 12.185], [2.532, 4.537, 18.039], [6.744, 8.078, 10.945], [7.753, 0.799, 20.144], [7.04, 2.721, 16.549], [3.177, 5.73, 15.562], [2.216, 2.086, 16.934], [7.719, 10.436, 16.581], [8.192, 1.127, 13.992], [7.193, 4.511, 17.129], [4.535, 0.791, 13.677], [2.344, 10.166, 18.452], [5.091, 7.381, 17.967]]}, "run_times": ["melt and quench of 2 cells with the learned potential PET-MAD, 64 runs (175 atoms): 2,319 to 5,600 s each on 4 vCPUs (AMD EPYC, Intel Xeon).", "r²SCAN relaxation, 127 runs (175 atoms): 278 to 2,631 s each on 16 vCPUs (AMD EPYC, Intel Xeon).", "HSE06 single point, 4 runs (175 atoms): 526 to 1,227 s each on 16 vCPUs (AMD EPYC, Intel Xeon)."]}